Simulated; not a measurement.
{"series": "Core levels after adsorption of the hydrides of Ge, As, Se and Br on bare TiN(100)", "what_changes": "the element", "about": "These values are gathered from the members' own records, and the series may have further members that aren't given here. A pair of members is compared in the methods that have both. The methods disagree on it if two put it in opposite orders, each by more than any stated margin, and it's otherwise too close to tell if one is within that margin. Signs are counted likewise. A percentage is null where the mean size is within the margin. Agreement between methods doesn't show that they're right.", "quantities": [{"quantity": "shift of the named atom's line from the free molecule's, in eV", "methods_and_checks": ["Plane-wave PAW DFT in VASP 6.6.1, as the difference of total energies with and without a core hole, corrected on a surface for the hole's periodic images. Each functional takes the same structure, which r²SCAN+rVV10 in our DFT code relaxed, mostly from a learned potential's proposal. Each element's binding energies are tied to one measured line, so the functionals' agreement on their size shows little, and it's their changes between members that test them. The runs have a frozen core, and on our test molecules r²SCAN's 2p shifts of Al, Si, P and S were on average 6 to 7% larger than all-electron PySCF's, by up to 0.6 eV, and some metals' were off by as large a share or more. A small shift whose initial- and final-state parts nearly cancel can be off by a larger one. A member with unlike atoms of an element gives the sort that its note names. Unless the quantity names an element, that atom can be of another element from one member to the next, as the one that binds comes first. Outside metals each face has its own zero, its vacuum level, so a change of binding energy between faces includes that of their potentials, and spectra wouldn't show it as it stands. Members can differ in their site and coverage, and their own records have the known errors."], "members": [{"member": "AsH3", "note": "3d5/2 of As in AsH3, bonded to 3 H, and to Ti of the surface; counted from free AsH3's As bonded to 3 H; its sort is unchecked against measurements", "r²SCAN": -2.48, "RPBE": -2.69, "PBEsol": -2.43}, {"member": "H2Se", "note": "3d5/2 of Se in H2Se, bonded to 2 H, and to Ti of the surface; counted from free H2Se's Se bonded to 2 H; its sort is unchecked against measurements", "r²SCAN": -2.85, "RPBE": -3.04, "PBEsol": -2.74}], "agreement": {"margin": 0.1, "all methods": {"on_each_member's_sign": {"agree": 2, "disagree": 0}, "on_each_pair's_order": {"agree": 1, "disagree": 0}}, "RPBE against r²SCAN": {"on_each_member's_sign": {"agree": 2, "disagree": 0}, "on_each_pair's_order": {"agree": 1, "disagree": 0}, "mean_difference": -0.2, "mean_absolute_difference_as_percent_of_the_mean_size": 7.5, "mean_absolute_difference_in_changes_between_members_as_percent_of_their_mean_size": 5.4}, "PBEsol against r²SCAN": {"on_each_member's_sign": {"agree": 2, "disagree": 0}, "on_each_pair's_order": {"agree": 1, "disagree": 0}, "mean_difference": 0.08, "mean_absolute_difference_as_percent_of_the_mean_size": 3.0, "mean_absolute_difference_in_changes_between_members_as_percent_of_their_mean_size": 16.2}}}, {"quantity": "shift from the substrate's own line, of a surface atom that the species has changed, in eV", "methods_and_checks": ["Plane-wave PAW DFT in VASP 6.6.1, as the difference of total energies with and without a core hole, corrected on a surface for the hole's periodic images. Each functional takes the same structure, which r²SCAN+rVV10 in our DFT code relaxed, mostly from a learned potential's proposal. Each element's binding energies are tied to one measured line, so the functionals' agreement on their size shows little, and it's their changes between members that test them. The runs have a frozen core, and on our test molecules r²SCAN's 2p shifts of Al, Si, P and S were on average 6 to 7% larger than all-electron PySCF's, by up to 0.6 eV, and some metals' were off by as large a share or more. A small shift whose initial- and final-state parts nearly cancel can be off by a larger one. A member with unlike atoms of an element gives the sort that its note names. Unless the quantity names an element, that atom can be of another element from one member to the next, as the one that binds comes first. Outside metals each face has its own zero, its vacuum level, so a change of binding energy between faces includes that of their potentials, and spectra wouldn't show it as it stands. Members can differ in their site and coverage, and their own records have the known errors."], "members": [{"member": "AsH3", "note": "2p3/2 of surface Ti bonded to 5 N, and to As of the species; its sort is unchecked against measurements", "r²SCAN": 0.03, "RPBE": 0.01, "PBEsol": 0.01}, {"member": "H2Se", "note": "2p3/2 of surface Ti bonded to 5 N, and to Se of the species; its sort is unchecked against measurements", "r²SCAN": 0.06, "RPBE": 0.03, "PBEsol": 0.04}], "agreement": {"margin": 0.1, "all methods": {"on_each_member's_sign": {"agree": 0, "disagree": 0, "too_close_to_tell": 2}, "on_each_pair's_order": {"agree": 0, "disagree": 0, "too_close_to_tell": 1}}, "RPBE against r²SCAN": {"on_each_member's_sign": {"agree": 0, "disagree": 0, "too_close_to_tell": 2}, "on_each_pair's_order": {"agree": 0, "disagree": 0, "too_close_to_tell": 1}, "mean_difference": -0.025, "mean_absolute_difference_as_percent_of_the_mean_size": null, "mean_absolute_difference_in_changes_between_members_as_percent_of_their_mean_size": null}, "PBEsol against r²SCAN": {"on_each_member's_sign": {"agree": 0, "disagree": 0, "too_close_to_tell": 2}, "on_each_pair's_order": {"agree": 0, "disagree": 0, "too_close_to_tell": 1}, "mean_difference": -0.02, "mean_absolute_difference_as_percent_of_the_mean_size": null, "mean_absolute_difference_in_changes_between_members_as_percent_of_their_mean_size": null}}}]}